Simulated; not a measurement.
{"formula": "Mg2Al4Si5O18", "space_group": "Cccm", "property": "orbital make-up of the electronic states", "method": {"name": "r²SCAN, with Löwdin's projections of the states", "program": "our DFT code", "known_error": "In our tests on 61 crystals, our DFT code and VASP agreed within 0.05 eV on a centre and 1 point on a share nine times in ten, but another choice of orbitals often changes a share by 10 to 60% of itself, and typically moves a centre by 0.1 eV, or by 0.3 for an early metal's d and 0.7 for a metal's p."}, "notes": ["Our DFT code projects the states on free atoms' orbitals, made orthogonal by Löwdin's method, and our own script averages over energy, so counts and shares are approximate.", "A shell's centre is the mean energy of the middle 80% of its filled states, over all its element's atoms, and its marks are the means around their 10% and 90% points. Its count includes its share of the bonds, so a formally empty shell has one too.", "What a shell has below the lowest energy that is counted, as in the 2s bands of N, O and F, is left out, so its count can be short.", "Energies are from the valence-band top, and states are counted down to −12 eV. A shell may have gaps between its marks, so its centre is a mean and needn't be a level. Weight in a distant band can pull a mark far out, and the centre too.", "The shares of the highest filled and the lowest empty state are means over any states that are degenerate with them. Those within 0.3 eV can differ, since a flatter band nearby can outweigh that state.", "The remaining notes are on the crystal's structure and ground state.", "The gap in r²SCAN is typically 20 to 30% too narrow, by our tests."], "caution": "Some of these results are doubtful; see the notes after them.", "values": {"filled_shells": {"Al 3p": {"electrons_per_atom": 0.7, "centre_eV": -3.61, "lower_mark_eV": -5.8, "upper_mark_eV": -1.3}, "Si 3p": {"electrons_per_atom": 0.9, "centre_eV": -4.21, "lower_mark_eV": -6.1, "upper_mark_eV": -1.8}, "O 2p": {"electrons_per_atom": 5.2, "centre_eV": -2.58, "lower_mark_eV": -5.8, "upper_mark_eV": -0.5}}, "shares_within_0.3_eV_of_the_valence_band_top_percent": {"O 2p": 98, "Al 3p": 1, "the rest": 1}, "shares_within_0.3_eV_of_the_conduction_band_bottom_percent": {"Al 3p": 4, "Si 3p": 2, "O 2p": 2, "the rest": 92}, "shares_of_the_highest_filled_state_percent": {"O 2p": 99, "the rest": 1}, "shares_of_the_lowest_empty_state_percent": {"Al 3p": 1, "Si 3p": 1, "the rest": 98}}, "structure": {"cell": {"a": 9.721, "b": 17.09, "c": 9.37}, "sites": [["Mg", "8h", 0, 0.1624, 0.25], ["Al", "8k", 0.25, 0.25, 0.25], ["Al", "8l", 0.1916, 0.0508, 0], ["Si", "4a", 0, 0, 0.25], ["Si", "8l", 0.0781, 0.3071, 0], ["Si", "8l", 0.2381, 0.6355, 0], ["O", "8l", 0.0797, 0.6648, 0], ["O", "8l", 0.1851, 0.3774, 0], ["O", "8l", 0.2499, 0.5435, 0], ["O", "16m", 0.0836, 0.0625, 0.1511], ["O", "16m", 0.1028, 0.2524, 0.1413], ["O", "16m", 0.189, 0.1737, 0.3584]], "relaxed_in": "r²SCAN", "starting_structure": "a calculated one from the Materials Project"}, "ground_state": {"method": "r²SCAN", "program": "our DFT code", "energy_above_hull_meV_per_atom": 0, "magnetic_order": "none"}, "notes_on_the_results": {"notes": ["The rest of the states lies in shells that aren't named, such as most elements' outer s, or in no orbital, as between the atoms. At the conduction-band bottom it is so large that the named shells are a poor description. Most metals' empty p shells aren't projected on, so their neighbours' counts and shares take in part of that weight.", "The remaining notes are on the crystal's structure and ground state.", "Learned potentials relaxed some other structures of this formula and put them higher, and DFT didn't calculate them, so one may still be lower."]}, "run_times": {"this_property": ["Our DFT code, r²SCAN single point with density of states (58 atoms, 3×3×3 k-mesh, 294-point k-mesh for the density of states): 70 s on 16 vCPUs (AMD EPYC)."]}}